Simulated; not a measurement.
{"formula": "YbAl2Ge2", "space_group": "P-3m1", "property": "Bader charges", "method": {"name": "r²SCAN, with Bader's analysis of the density", "program": "our DFT code", "known_error": "In our tests on over 100 crystals, our DFT code's and VASP's mean charges of an element differed by 0.01 e in the median, and by about 0.3 e at most, in perchlorates, where our DFT code's match a calculation with all the electrons."}, "notes": ["A Bader charge is not an oxidation state: in a salt it's usually smaller, and in an alloy it also counts how the atoms share the space.", "Our own script averages the atoms' charges, and gives any maximum of the density on a bond between two like atoms of a non-metal or metalloid to those atoms.", "Electrons between the atoms, as in an electride, count as an atom's unless the density has a maximum there.", "The values leave out spin–orbit coupling.", "The remaining notes are on the crystal's structure and ground state.", "r²SCAN binds trivalent Yb too weakly, by about 0.6 eV for each Yb atom beyond its usual error, and divalent YbCl₂ by 0.4, in our tests against measurement. It also puts Yb's filled 4f levels too high, which narrows the gap of a compound of divalent Yb or closes it."], "caution": "The crystal's structure or ground state is in some doubt; see the notes after the results.", "values": {"mean_charges_e": {"Yb": 1.41, "Al": 1.77, "Ge": -2.47}, "mean_basin_volumes_Å3": {"Yb": 16.8, "Al": 9.0, "Ge": 34.6}}, "structure": {"cell": {"a": 4.179, "c": 6.878}, "sites": [["Yb", "1a", 0, 0, 0], ["Al", "2d", "1/3", "2/3", 0.3661], ["Ge", "2d", "1/3", "2/3", 0.7446]], "relaxed_in": "r²SCAN", "starting_structure": "a measured one from the Crystallography Open Database"}, "ground_state": {"method": "r²SCAN", "program": "our DFT code", "energy_above_hull_meV_per_atom": 0, "magnetic_order": "none"}, "notes_on_the_results": {"notes": ["The remaining notes are on the crystal's structure and ground state.", "Spin–orbit coupling takes the ground state's density of states at the Fermi level from 0.36 to 1.95 per eV per atom. So large a change may come from a sharp peak, and is then unreliable."]}, "run_times": {"this_property": ["Our DFT code, r²SCAN single point with Bader charges (5 atoms, 972 k-points): 13 s on 4 vCPUs (AMD EPYC)."]}}